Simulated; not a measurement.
{"material": "CuGa₂ on GaP(001)", "family": "metallic compounds on III–V and II–VI semiconductors", "design": {"semiconductor": "GaP", "face": "(001)", "contact": "CuGa2"}, "name": "CuGa₂ on GaP(001)", "semiconductor": "GaP", "semiconductor_face": "(001)", "contact": "CuGa2", "contact_structure": "relaxed from COD 1524302", "contact_space_group": "P4/mmm", "spin": "none, so any magnetic order is left out", "terminating_element": null, "segregated_element": null, "method": "Periodic cells of alternating semiconductor and contact, each with two interfaces and its own orientation of the contact, which takes the strain. The learned potential PET-MAD chose each cell's endings and arrangement. Our DFT code then relaxed all but the semiconductor's middle in r²SCAN (PAW, 480 eV). A barrier joins r²SCAN's Fermi level to the bulk's HSE06 band edges through the electrostatic potential in that middle, with spin–orbit coupling in the valence edge. It and the interface energy are means of the cell's two interfaces. The interface energy is against the bulk semiconductor and the strained contact, whose strain energy is the learned potential's, at the chemical potentials given, which are in the middle of any range that is left free, and against the pure element for any added atoms. That with no reservoir has each cell at the potentials that favour it least, of those that the two crystals allow. A relaxation has settled once its forces are under 0.12 eV/Å and the next step promises under 0.03 eV, or once they are under 0.35 eV/Å and two steps have gained under 0.03 eV.", "check_against_measurements": {"summary": "This method failed its comparison with measurements on such contacts. Against 47 published barriers of cleanly laid contacts on III–V crystals, nearly all pure metals and two on an antimony-covered face, it was 0.30 eV off (root mean square), and 0.19 eV too low on average. The difference between two contacts on one crystal was 0.22 eV off, which is worse than the 0.17 eV of predicting none, though the difference between two semiconductors under one metal did beat that. These compounds, the ordered alloys and interface energies are unchecked. So these values are this method's, and aren't known to be a real contact's.", "properties": {}}, "notes": ["every interface is clean and at 0 K; the search lets the outer 3 to 4 Å of each crystal mix, which for a reactive metal can take up most or all of the contact, as that may be only 11 Å thick", "the search is short and can miss the lowest arrangement, and the barriers have no image lowering or band bending", "the k-mesh is shifted to leave out the zone's centre, so states at a band's very edge aren't sampled; a negative barrier means that the Fermi level lies in the band, and its size is rough", "VASP supplied the band edges' small steps from the k-mesh to the true extrema, and the spin–orbit shift"], "electron_barrier_eV": 1.28, "hole_barrier_eV": 0.95, "hse06_band_gap_eV": 2.23, "interface_energy_J_per_m2": 0.86, "interface_energy_with_no_reservoir_J_per_m2": 0.9, "values_are": "means over the cells", "cells_without_a_result": 0, "barrier_standard_error_eV": 0.08, "barrier_standard_error_is": "from these cells' scatter", "chemical_potentials_against_the_elements_eV": {"Ga": -0.06, "P": -0.99, "Cu": -0.12}, "cells": [{"contact_face": "(001)", "contact_strains_percent": [2.0, 2.0], "area_angstrom2": 74.3, "formula": "Cu18Ga86P45", "electron_barrier_eV": 1.5, "hole_barrier_eV": 0.74, "interface_energy_J_per_m2": 0.91, "k_mesh": [4, 4, 1], "largest_force_eV_per_angstrom": 0.035, "relaxation_settled": true, "thickest_mixed_layer_angstrom": 0.0, "contact_atoms": 59, "contact_atoms_over_3.6_angstrom_from_the_semiconductors": 45, "structure_from_the_learned_potential": {"lattice_angstrom": [[3.854, 7.707, 0.0], [-7.707, 3.854, 0.0], [4.517, 2.057, 37.759]], "species": ["Ga", "Ga", "Ga", "Ga", "Ga", "Ga", "Ga", "Ga", "Ga", "Cu", "Cu", "Cu", "Cu", "Cu", "Cu", "Cu", "Cu", "Cu", "Ga", "Ga", "Ga", "Ga", "Ga", "Ga", "Ga", "Ga", "Ga", "Ga", "Ga", "Ga", "Ga", "Ga", "P", "P", "P", "P", "P", "Ga", "Ga", "Ga", "Ga", "Ga", "P", "P", "P", "P", "P", "Ga", "Ga", "Ga", "Ga", "Ga", "P", "P", "P", "P", "P", "Ga", "Ga", "Ga", "Ga", "Ga", "P", "P", "P", "P", "P", "Ga", "Ga", "Ga", "Ga", "Ga", "P", "P", "P", "P", "P", "Ga", "Ga", "Ga", "Ga", "Ga", "P", "P", "P", "P", "P", "Ga", "Ga", "Ga", "Ga", "Ga", "P", "P", "P", "P", "P", "Ga", "Ga", "Ga", "Ga", "Ga", "P", "P", "P", "P", "P", "Ga", "Ga", "Ga", "Ga", "Ga", "P", "P", "P", "P", "P", "Ga", "Ga", "Ga", "Ga", "Ga", "Ga", "Ga", "Ga", "Ga", "Ga", "Ga", "Ga", "Ga", "Ga", "Cu", "Cu", "Cu", "Cu", "Cu", "Cu", "Cu", "Cu", "Cu", "Ga", "Ga", "Ga", "Ga", "Ga", "Ga", "Ga", "Ga", "Ga"], "cartesian_positions_angstrom": [[-2.427, 1.175, -16.997], [-6.311, 6.336, -16.979], [-5.082, 2.512, -16.958], [0.065, 6.311, -16.954], [-2.492, 7.629, -16.95], [-5.028, 8.871, -16.948], [-1.2, 3.81, -16.936], [-7.642, 3.757, -16.989], [-3.786, 5.033, -16.868], [-0.532, 8.295, -15.484], [-3.074, 3.038, -15.432], [2.026, 6.955, -15.422], [0.741, 4.372, -15.415], [-0.525, 1.892, -15.364], [-5.807, 4.429, -15.384], [-4.357, 6.99, -15.324], [-3.156, 9.541, -15.328], [-1.911, 5.761, -15.278], [0.111, 6.35, -13.902], [-5.039, 2.513, -13.848], [-7.719, 3.781, -13.763], [-3.816, 4.984, -13.761], [-2.474, 1.16, -13.728], [-1.296, 3.78, -13.703], [-5.121, 8.87, -13.681], [-6.291, 6.387, -13.69], [-2.286, 7.725, -13.564], [-0.009, 7.725, -11.712], [0.107, 3.704, -11.649], [-3.907, 7.822, -11.608], [-4.601, 3.866, -11.534], [-7.123, 3.861, -11.405], [0.059, 5.734, -10.322], [-3.917, 5.822, -10.285], [-3.889, 1.929, -10.275], [-0.001, 1.908, -10.153], [-3.808, 9.654, -10.147], [-1.92, 5.76, -8.95], [-1.969, 1.918, -8.871], [1.924, 5.794, -8.851], [-5.772, 5.834, -8.805], [-1.891, 9.589, -8.801], [-1.942, 3.861, -7.531], [-1.912, 7.651, -7.499], [-5.764, 3.858, -7.495], [1.913, 7.713, -7.494], [1.928, 3.888, -7.462], [-0.0, 7.7, -6.122], [-3.849, 3.86, -6.13], [-3.84, 7.706, -6.125], [0.006, 0.002, -6.138], [-0.017, 3.858, -6.134], [-3.854, 1.927, -4.769], [-3.854, 5.781, -4.769], [-3.854, 9.634, -4.769], [0.0, 1.927, -4.769], [0.0, 5.781, -4.769], [1.927, 5.781, -3.406], [-1.927, 1.927, -3.406], [-1.927, 5.781, -3.406], [-1.927, 9.634, -3.406], [-5.781, 5.781, -3.406], [1.927, 7.708, -2.044], [-1.927, 3.854, -2.044], [-1.927, 7.708, -2.044], [-5.781, 3.854, -2.044], [1.927, 3.854, -2.044], [-3.854, 7.708, -0.681], [0.0, 0.0, -0.681], [0.0, 3.854, -0.681], [0.0, 7.708, -0.681], [-3.854, 3.854, -0.681], [-3.854, 9.634, 0.681], [0.0, 1.927, 0.681], [0.0, 5.781, 0.681], [0.0, 9.634, 0.681], [-3.854, 5.781, 0.681], [-1.927, 5.781, 2.044], [-1.927, 9.634, 2.044], [-5.781, 5.781, 2.044], [1.927, 5.781, 2.044], [-1.927, 1.927, 2.044], [-1.927, 7.708, 3.406], [-5.781, 3.854, 3.406], [1.927, 3.854, 3.406], [1.927, 7.708, 3.406], [-1.927, 3.854, 3.406], [0.0, 3.854, 4.769], [0.0, 7.708, 4.769], [-3.854, 3.854, 4.769], [-3.854, 7.708, 4.769], [-3.854, 11.561, 4.769], [-0.001, 5.781, 6.134], [-0.002, 9.63, 6.138], [-3.855, 5.781, 6.125], [-3.847, 9.63, 6.121], [-0.006, 1.931, 6.135], [1.941, 5.78, 7.48], [-5.779, 5.795, 7.486], [-1.932, 9.615, 7.499], [-1.934, 5.784, 7.494], [-1.93, 1.931, 7.508], [-5.818, 3.853, 8.821], [-1.933, 3.87, 8.859], [1.92, 7.69, 8.858], [-5.726, 7.723, 8.858], [-1.938, 7.692, 8.894], [-3.911, 3.858, 10.166], [0.046, 3.888, 10.164], [-0.013, -0.001, 10.216], [0.006, 7.664, 10.236], [-3.836, 7.715, 10.311], [-3.837, 1.924, 11.517], [-0.021, 1.972, 11.512], [-3.896, 5.715, 11.635], [-0.008, 5.74, 11.637], [-3.81, 9.692, 11.684], [-1.935, 2.521, 12.775], [-1.948, 5.047, 12.901], [-5.889, 5.733, 12.963], [-1.781, 9.734, 13.015], [1.907, 5.799, 13.068], [-5.777, 7.316, 14.94], [-6.924, 4.469, 15.018], [-1.827, 8.299, 15.054], [0.781, 7.138, 15.081], [-4.441, 3.319, 15.055], [-3.041, 5.796, 15.119], [-0.56, 4.553, 15.214], [-1.836, 1.886, 15.129], [-4.408, 9.703, 15.256], [-2.433, 10.347, 16.768], [0.046, 9.081, 16.721], [2.689, 7.762, 16.778], [-3.804, 7.692, 16.637], [-1.091, 6.52, 16.794], [1.352, 5.265, 16.854], [-5.05, 5.256, 16.686], [-2.492, 3.823, 16.735], [0.118, 2.572, 16.681], [-6.94, 4.571, 18.315], [-4.401, 3.299, 18.327], [-1.826, 1.97, 18.305], [-4.371, 9.67, 18.324], [-1.876, 8.406, 18.285], [0.749, 7.194, 18.396], [-5.698, 7.128, 18.281], [-3.099, 5.826, 18.253], [-0.569, 4.516, 18.314]]}, "structure_relaxed_in_r2scan": {"lattice_angstrom": [[3.854, 7.707, 0.0], [-7.707, 3.854, 0.0], [4.567, 2.086, 37.98]], "species": ["Ga", "Ga", "Ga", "Ga", "Ga", "Ga", "Ga", "Ga", "Ga", "Cu", "Cu", "Cu", "Cu", "Cu", "Cu", "Cu", "Cu", "Cu", "Ga", "Ga", "Ga", "Ga", "Ga", "Ga", "Ga", "Ga", "Ga", "Ga", "Ga", "Ga", "Ga", "Ga", "P", "P", "P", "P", "P", "Ga", "Ga", "Ga", "Ga", "Ga", "P", "P", "P", "P", "P", "Ga", "Ga", "Ga", "Ga", "Ga", "P", "P", "P", "P", "P", "Ga", "Ga", "Ga", "Ga", "Ga", "P", "P", "P", "P", "P", "Ga", "Ga", "Ga", "Ga", "Ga", "P", "P", "P", "P", "P", "Ga", "Ga", "Ga", "Ga", "Ga", "P", "P", "P", "P", "P", "Ga", "Ga", "Ga", "Ga", "Ga", "P", "P", "P", "P", "P", "Ga", "Ga", "Ga", "Ga", "Ga", "P", "P", "P", "P", "P", "Ga", "Ga", "Ga", "Ga", "Ga", "P", "P", "P", "P", "P", "Ga", "Ga", "Ga", "Ga", "Ga", "Ga", "Ga", "Ga", "Ga", "Ga", "Ga", "Ga", "Ga", "Ga", "Cu", "Cu", "Cu", "Cu", "Cu", "Cu", "Cu", "Cu", "Cu", "Ga", "Ga", "Ga", "Ga", "Ga", "Ga", "Ga", "Ga", "Ga"], "cartesian_positions_angstrom": [[-2.425, 1.208, -17.106], [-6.304, 6.3, -17.062], [-5.103, 2.454, -17.071], [0.084, 6.276, -17.058], [-2.505, 7.597, -17.027], [-5.081, 8.898, -17.038], [-1.229, 3.767, -17.082], [-7.649, 3.76, -17.074], [-3.794, 5.063, -16.993], [-0.509, 8.241, -15.577], [-3.127, 3.08, -15.54], [2.004, 7.03, -15.498], [0.709, 4.318, -15.494], [-0.535, 1.877, -15.441], [-5.751, 4.363, -15.492], [-4.403, 7.001, -15.413], [-3.203, 9.514, -15.408], [-1.887, 5.697, -15.394], [0.117, 6.329, -13.898], [-5.058, 2.466, -13.887], [-7.712, 3.778, -13.802], [-3.808, 4.992, -13.764], [-2.495, 1.172, -13.714], [-1.302, 3.756, -13.731], [-5.116, 8.842, -13.696], [-6.337, 6.349, -13.689], [-2.347, 7.644, -13.643], [0.114, 7.712, -11.65], [0.049, 3.725, -11.616], [-3.861, 7.827, -11.58], [-4.548, 3.906, -11.508], [-7.117, 3.87, -11.422], [0.054, 5.742, -10.283], [-3.913, 5.846, -10.239], [-3.88, 1.94, -10.264], [0.002, 1.912, -10.146], [-3.809, 9.671, -10.144], [-1.925, 5.772, -8.92], [-1.965, 1.92, -8.863], [1.932, 5.796, -8.836], [-5.779, 5.846, -8.79], [-1.888, 9.6, -8.8], [-1.939, 3.86, -7.52], [-1.91, 7.665, -7.486], [-5.765, 3.864, -7.488], [1.917, 7.718, -7.485], [1.928, 3.896, -7.443], [0.003, 7.7, -6.119], [-3.851, 3.859, -6.129], [-3.839, 7.707, -6.12], [0.008, 0.001, -6.136], [-0.02, 3.859, -6.129], [-3.854, 1.927, -4.769], [-3.854, 5.781, -4.769], [-3.854, 9.634, -4.769], [0.0, 1.927, -4.769], [0.0, 5.781, -4.769], [1.927, 5.781, -3.406], [-1.927, 1.927, -3.406], [-1.927, 5.781, -3.406], [-1.927, 9.634, -3.406], [-5.781, 5.781, -3.406], [1.927, 7.708, -2.044], [-1.927, 3.854, -2.044], [-1.927, 7.708, -2.044], [-5.781, 3.854, -2.044], [1.927, 3.854, -2.044], [-3.854, 7.708, -0.681], [0.0, 0.0, -0.681], [0.0, 3.854, -0.681], [0.0, 7.708, -0.681], [-3.854, 3.854, -0.681], [-3.854, 9.634, 0.681], [0.0, 1.927, 0.681], [0.0, 5.781, 0.681], [0.0, 9.634, 0.681], [-3.854, 5.781, 0.681], [-1.927, 5.781, 2.044], [-1.927, 9.634, 2.044], [-5.781, 5.781, 2.044], [1.927, 5.781, 2.044], [-1.927, 1.927, 2.044], [-1.927, 7.708, 3.406], [-5.781, 3.854, 3.406], [1.927, 3.854, 3.406], [1.927, 7.708, 3.406], [-1.927, 3.854, 3.406], [0.0, 3.854, 4.769], [0.0, 7.708, 4.769], [-3.854, 3.854, 4.769], [-3.854, 7.708, 4.769], [-3.854, 11.561, 4.769], [-0.008, 5.782, 6.131], [-0.007, 9.63, 6.134], [-3.86, 5.782, 6.123], [-3.857, 9.63, 6.117], [-0.012, 1.932, 6.129], [1.93, 5.783, 7.474], [-5.789, 5.794, 7.477], [-1.943, 9.611, 7.486], [-1.941, 5.782, 7.49], [-1.937, 1.93, 7.499], [-5.837, 3.849, 8.799], [-1.945, 3.865, 8.846], [1.911, 7.693, 8.848], [-5.749, 7.724, 8.841], [-1.94, 7.695, 8.88], [-3.932, 3.847, 10.14], [0.025, 3.89, 10.16], [-0.023, 0.0, 10.205], [-0.001, 7.668, 10.228], [-3.855, 7.71, 10.27], [-3.842, 1.931, 11.511], [-0.043, 1.969, 11.507], [-3.93, 5.717, 11.574], [-0.031, 5.749, 11.625], [-3.832, 9.678, 11.65], [-1.945, 2.537, 12.788], [-2.007, 5.102, 12.862], [-5.893, 5.75, 12.926], [-1.811, 9.658, 12.975], [1.902, 5.832, 13.022], [-5.696, 7.31, 14.965], [-6.869, 4.494, 15.037], [-1.795, 8.318, 15.089], [0.781, 7.132, 15.059], [-4.369, 3.288, 15.065], [-3.034, 5.798, 15.112], [-0.529, 4.545, 15.288], [-1.814, 1.904, 15.171], [-4.372, 9.738, 15.267], [-2.346, 10.354, 16.855], [0.082, 9.082, 16.823], [2.609, 7.754, 16.863], [-3.742, 7.704, 16.712], [-1.119, 6.498, 16.879], [1.409, 5.261, 16.947], [-5.04, 5.208, 16.79], [-2.427, 3.879, 16.866], [0.181, 2.545, 16.776], [-6.966, 4.536, 18.42], [-4.334, 3.308, 18.451], [-1.791, 1.978, 18.415], [-4.301, 9.678, 18.391], [-1.845, 8.388, 18.417], [0.731, 7.19, 18.494], [-5.623, 7.12, 18.38], [-3.098, 5.842, 18.375], [-0.515, 4.506, 18.432]]}}, {"contact_face": "(001)", "contact_strains_percent": [-3.2, -3.2], "area_angstrom2": 59.4, "formula": "Cu24Ga84P32", "electron_barrier_eV": 1.14, "hole_barrier_eV": 1.1, "interface_energy_J_per_m2": 0.87, "k_mesh": [4, 4, 1], "largest_force_eV_per_angstrom": 0.031, "relaxation_settled": true, "thickest_mixed_layer_angstrom": 0.0, "contact_atoms": 72, "contact_atoms_over_3.6_angstrom_from_the_semiconductors": 56, "structure_from_the_learned_potential": {"lattice_angstrom": [[7.707, 0.0, 0.0], [0.0, 7.707, 0.0], [0.056, 0.549, 41.404]], "species": ["Cu", "Cu", "Cu", "Cu", "Cu", "Cu", "Cu", "Cu", "Ga", "Ga", "Ga", "Ga", "Ga", "Ga", "Ga", "Ga", "Ga", "Ga", "Ga", "Ga", "P", "P", "P", "P", "Ga", "Ga", "Ga", "Ga", "P", "P", "P", "P", "Ga", "Ga", "Ga", "Ga", "P", "P", "P", "P", "Ga", "Ga", "Ga", "Ga", "P", "P", "P", "P", "Ga", "Ga", "Ga", "Ga", "P", "P", "P", "P", "Ga", "Ga", "Ga", "Ga", "P", "P", "P", "P", "Ga", "Ga", "Ga", "Ga", "P", "P", "P", "P", "Ga", "Ga", "Ga", "Ga", "P", "P", "P", "P", "Ga", "Ga", "Ga", "Ga", "Ga", "Ga", "Ga", "Ga", "Ga", "Ga", "Ga", "Ga", "Cu", "Cu", "Cu", "Cu", "Cu", "Cu", "Cu", "Cu", "Ga", "Ga", "Ga", "Ga", "Ga", "Ga", "Ga", "Ga", "Ga", "Ga", "Ga", "Ga", "Ga", "Ga", "Ga", "Ga", "Cu", "Cu", "Cu", "Cu", "Cu", "Cu", "Cu", "Cu", "Ga", "Ga", "Ga", "Ga", "Ga", "Ga", "Ga", "Ga", "Ga", "Ga", "Ga", "Ga", "Ga", "Ga", "Ga", "Ga"], "cartesian_positions_angstrom": [[0.934, 4.779, -15.504], [4.787, 0.926, -15.504], [0.934, 0.925, -15.504], [4.787, 4.779, -15.504], [6.746, 2.898, -15.502], [2.893, 6.752, -15.502], [6.746, 6.752, -15.502], [2.893, 2.898, -15.502], [6.688, 4.816, -13.761], [2.834, 4.815, -13.761], [2.834, 0.962, -13.761], [6.688, 0.962, -13.761], [4.847, 6.717, -13.761], [0.994, 2.863, -13.761], [0.994, 6.717, -13.761], [4.848, 2.863, -13.761], [-0.007, 3.849, -11.643], [3.847, 3.849, -11.643], [3.847, 7.702, -11.643], [-0.007, 7.702, -11.643], [0.001, 5.776, -10.236], [0.002, 1.923, -10.236], [3.856, 1.923, -10.236], [3.855, 5.776, -10.235], [5.782, 1.926, -8.845], [1.928, 5.781, -8.846], [5.782, 5.781, -8.845], [1.928, 1.926, -8.846], [5.782, 3.853, -7.496], [1.928, 3.853, -7.497], [5.782, -0.001, -7.494], [1.928, -0.0, -7.495], [3.855, 3.855, -6.124], [3.855, 0.001, -6.124], [0.002, 3.855, -6.124], [0.002, 0.001, -6.124], [3.854, 5.781, -4.769], [3.854, 1.927, -4.769], [0.0, 5.781, -4.769], [0.0, 1.927, -4.769], [5.781, 1.927, -3.406], [5.781, 5.781, -3.406], [1.927, 1.927, -3.406], [1.927, 5.781, -3.406], [5.781, 3.854, -2.044], [5.781, 0.0, -2.044], [1.927, 3.854, -2.044], [1.927, 0.0, -2.044], [0.0, 0.0, -0.681], [0.0, 3.854, -0.681], [3.854, 0.0, -0.681], [3.854, 3.854, -0.681], [0.0, 1.927, 0.681], [0.0, 5.781, 0.681], [3.854, 1.927, 0.681], [3.854, 5.781, 0.681], [1.927, 5.781, 2.044], [1.927, 1.927, 2.044], [5.781, 5.781, 2.044], [5.781, 1.927, 2.044], [1.927, 0.0, 3.406], [1.927, 3.854, 3.406], [5.781, 0.0, 3.406], [5.781, 3.854, 3.406], [3.854, 3.854, 4.769], [3.854, 0.0, 4.769], [7.708, 3.854, 4.769], [7.708, 0.0, 4.769], [3.856, 5.781, 6.138], [3.856, 1.927, 6.138], [7.71, 5.781, 6.138], [7.71, 1.927, 6.139], [5.784, 5.782, 7.487], [5.784, 1.929, 7.487], [1.93, 1.929, 7.487], [1.93, 5.782, 7.487], [5.752, 3.856, 8.872], [1.898, 3.856, 8.872], [1.898, 0.002, 8.872], [5.752, 0.002, 8.872], [3.807, 3.906, 10.282], [7.66, 0.051, 10.282], [7.66, 3.905, 10.282], [3.806, 0.05, 10.282], [2.956, 5.408, 12.269], [6.81, 1.554, 12.269], [6.809, 5.407, 12.27], [2.955, 1.553, 12.27], [4.892, 3.414, 12.483], [1.038, 3.415, 12.483], [1.038, 7.268, 12.483], [4.892, 7.269, 12.484], [4.821, 5.342, 14.121], [0.967, 1.488, 14.121], [0.967, 5.342, 14.121], [4.821, 1.489, 14.122], [6.8, 3.436, 14.144], [2.946, 3.436, 14.144], [2.946, 7.29, 14.145], [6.8, 7.29, 14.145], [6.757, 5.356, 15.827], [4.849, 3.424, 15.822], [6.757, 1.503, 15.827], [4.849, 7.277, 15.821], [2.903, 5.356, 15.827], [0.995, 3.424, 15.821], [2.903, 1.503, 15.827], [0.995, 7.277, 15.822], [6.785, 5.351, 18.322], [4.86, 3.424, 18.32], [6.785, 1.498, 18.322], [4.86, 7.278, 18.32], [2.931, 5.351, 18.322], [1.006, 3.425, 18.32], [2.931, 1.498, 18.322], [1.006, 7.278, 18.32], [4.855, 5.355, 20.015], [2.928, 3.428, 20.015], [4.855, 1.501, 20.015], [2.928, 7.282, 20.015], [1.001, 5.355, 20.015], [6.782, 3.428, 20.015], [1.001, 1.501, 20.015], [6.782, 7.282, 20.015], [6.781, 5.357, 21.71], [4.854, 3.429, 21.712], [6.781, 1.504, 21.71], [4.854, 7.282, 21.712], [2.928, 5.357, 21.71], [1.0, 3.429, 21.712], [2.928, 1.504, 21.71], [1.0, 7.282, 21.712], [6.784, 5.356, 24.208], [4.866, 3.412, 24.209], [6.784, 1.502, 24.208], [4.866, 7.266, 24.209], [2.93, 5.356, 24.208], [1.012, 3.412, 24.209], [2.93, 1.502, 24.208], [1.012, 7.266, 24.209]]}, "structure_relaxed_in_r2scan": {"lattice_angstrom": [[7.707, 0.0, 0.0], [0.0, 7.707, 0.0], [0.067, 0.553, 41.417]], "species": ["Cu", "Cu", "Cu", "Cu", "Cu", "Cu", "Cu", "Cu", "Ga", "Ga", "Ga", "Ga", "Ga", "Ga", "Ga", "Ga", "Ga", "Ga", "Ga", "Ga", "P", "P", "P", "P", "Ga", "Ga", "Ga", "Ga", "P", "P", "P", "P", "Ga", "Ga", "Ga", "Ga", "P", "P", "P", "P", "Ga", "Ga", "Ga", "Ga", "P", "P", "P", "P", "Ga", "Ga", "Ga", "Ga", "P", "P", "P", "P", "Ga", "Ga", "Ga", "Ga", "P", "P", "P", "P", "Ga", "Ga", "Ga", "Ga", "P", "P", "P", "P", "Ga", "Ga", "Ga", "Ga", "P", "P", "P", "P", "Ga", "Ga", "Ga", "Ga", "Ga", "Ga", "Ga", "Ga", "Ga", "Ga", "Ga", "Ga", "Cu", "Cu", "Cu", "Cu", "Cu", "Cu", "Cu", "Cu", "Ga", "Ga", "Ga", "Ga", "Ga", "Ga", "Ga", "Ga", "Ga", "Ga", "Ga", "Ga", "Ga", "Ga", "Ga", "Ga", "Cu", "Cu", "Cu", "Cu", "Cu", "Cu", "Cu", "Cu", "Ga", "Ga", "Ga", "Ga", "Ga", "Ga", "Ga", "Ga", "Ga", "Ga", "Ga", "Ga", "Ga", "Ga", "Ga", "Ga"], "cartesian_positions_angstrom": [[0.927, 4.77, -15.528], [4.781, 0.916, -15.528], [0.927, 0.916, -15.528], [4.781, 4.77, -15.528], [6.754, 2.912, -15.526], [2.9, 6.765, -15.526], [6.754, 6.765, -15.526], [2.9, 2.912, -15.526], [6.684, 4.818, -13.78], [2.83, 4.818, -13.78], [2.83, 0.964, -13.78], [6.684, 0.964, -13.78], [4.849, 6.719, -13.784], [0.995, 2.866, -13.784], [0.995, 6.719, -13.784], [4.849, 2.866, -13.784], [-0.001, 3.853, -11.647], [3.852, 3.853, -11.647], [3.852, 7.707, -11.647], [-0.001, 7.707, -11.647], [0.002, 5.78, -10.239], [0.001, 1.925, -10.239], [3.855, 1.925, -10.239], [3.855, 5.78, -10.239], [5.782, 1.926, -8.859], [1.928, 5.779, -8.859], [5.782, 5.779, -8.859], [1.928, 1.926, -8.859], [5.781, 3.853, -7.497], [1.927, 3.853, -7.496], [5.781, -0.001, -7.497], [1.927, -0.001, -7.497], [3.854, 3.853, -6.133], [3.854, -0.0, -6.133], [0.0, 3.853, -6.133], [0.0, -0.0, -6.133], [3.854, 5.781, -4.769], [3.854, 1.927, -4.769], [0.0, 5.781, -4.769], [0.0, 1.927, -4.769], [5.781, 1.927, -3.406], [5.781, 5.781, -3.406], [1.927, 1.927, -3.406], [1.927, 5.781, -3.406], [5.781, 3.854, -2.044], [5.781, 0.0, -2.044], [1.927, 3.854, -2.044], [1.927, 0.0, -2.044], [0.0, 0.0, -0.681], [0.0, 3.854, -0.681], [3.854, 0.0, -0.681], [3.854, 3.854, -0.681], [0.0, 1.927, 0.681], [0.0, 5.781, 0.681], [3.854, 1.927, 0.681], [3.854, 5.781, 0.681], [1.927, 5.781, 2.044], [1.927, 1.927, 2.044], [5.781, 5.781, 2.044], [5.781, 1.927, 2.044], [1.927, 0.0, 3.406], [1.927, 3.854, 3.406], [5.781, 0.0, 3.406], [5.781, 3.854, 3.406], [3.854, 3.854, 4.769], [3.854, 0.0, 4.769], [7.708, 3.854, 4.769], [7.708, 0.0, 4.769], [3.85, 5.779, 6.135], [3.85, 1.925, 6.135], [7.704, 5.779, 6.135], [7.704, 1.925, 6.136], [5.777, 5.773, 7.5], [5.777, 1.92, 7.5], [1.923, 1.92, 7.5], [1.923, 5.773, 7.5], [5.735, 3.845, 8.878], [1.881, 3.844, 8.878], [1.881, -0.009, 8.878], [5.735, -0.009, 8.878], [3.782, 3.866, 10.291], [7.635, 0.011, 10.291], [7.636, 3.865, 10.291], [3.781, 0.011, 10.292], [2.972, 5.431, 12.268], [6.826, 1.577, 12.268], [6.826, 5.431, 12.268], [2.972, 1.577, 12.268], [4.912, 3.426, 12.486], [1.059, 3.427, 12.487], [1.059, 7.28, 12.487], [4.913, 7.281, 12.487], [4.805, 5.347, 14.134], [0.952, 1.493, 14.134], [0.952, 5.347, 14.134], [4.805, 1.493, 14.135], [6.81, 3.448, 14.161], [2.957, 3.448, 14.161], [2.957, 7.302, 14.161], [6.811, 7.302, 14.161], [6.748, 5.362, 15.839], [4.847, 3.422, 15.832], [6.748, 1.508, 15.839], [4.848, 7.276, 15.832], [2.894, 5.362, 15.839], [0.994, 3.422, 15.832], [2.894, 1.508, 15.839], [0.994, 7.276, 15.832], [6.796, 5.358, 18.316], [4.858, 3.428, 18.319], [6.796, 1.504, 18.316], [4.858, 7.282, 18.319], [2.942, 5.358, 18.316], [1.005, 3.428, 18.319], [2.942, 1.504, 18.316], [1.004, 7.282, 18.319], [4.861, 5.356, 20.02], [2.931, 3.427, 20.017], [4.861, 1.502, 20.02], [2.931, 7.281, 20.017], [1.007, 5.356, 20.02], [6.785, 3.427, 20.017], [1.007, 1.502, 20.02], [6.785, 7.281, 20.017], [6.783, 5.35, 21.72], [4.859, 3.432, 21.719], [6.783, 1.496, 21.72], [4.859, 7.286, 21.72], [2.929, 5.35, 21.72], [1.006, 3.432, 21.719], [2.929, 1.496, 21.72], [1.005, 7.286, 21.72], [6.789, 5.368, 24.203], [4.882, 3.415, 24.203], [6.789, 1.515, 24.203], [4.882, 7.269, 24.203], [2.936, 5.368, 24.203], [1.028, 3.415, 24.203], [2.936, 1.515, 24.203], [1.028, 7.269, 24.203]]}}, {"contact_face": "(001)", "contact_strains_percent": [-3.2, -3.2], "area_angstrom2": 74.3, "formula": "Cu20Ga85P40", "electron_barrier_eV": 1.24, "hole_barrier_eV": 0.99, "interface_energy_J_per_m2": 0.82, "rough_electron_barriers_at_the_semiconductors_upper_and_lower_faces_from_the_field_in_its_middle_eV": [1.08, 1.4], "k_mesh": [4, 4, 1], "largest_force_eV_per_angstrom": 0.051, "relaxation_settled": true, "thickest_mixed_layer_angstrom": 0.0, "contact_atoms": 65, "contact_atoms_over_3.6_angstrom_from_the_semiconductors": 50, "structure_from_the_learned_potential": {"lattice_angstrom": [[3.854, 7.707, 0.0], [-7.707, 3.854, 0.0], [-0.301, -2.727, 35.603]], "species": ["Ga", "Ga", "Ga", "Ga", "Ga", "Ga", "Ga", "Ga", "Ga", "Ga", "Ga", "Ga", "Ga", "Ga", "Ga", "P", "P", "P", "P", "P", "Ga", "Ga", "Ga", "Ga", "Ga", "P", "P", "P", "P", "P", "Ga", "Ga", "Ga", "Ga", "Ga", "P", "P", "P", "P", "P", "Ga", "Ga", "Ga", "Ga", "Ga", "P", "P", "P", "P", "P", "Ga", "Ga", "Ga", "Ga", "Ga", "P", "P", "P", "P", "P", "Ga", "Ga", "Ga", "Ga", "Ga", "P", "P", "P", "P", "P", "Ga", "Ga", "Ga", "Ga", "Ga", "P", "P", "P", "P", "P", "Ga", "Ga", "Ga", "Ga", "Ga", "P", "P", "P", "P", "P", "Ga", "Ga", "Ga", "Ga", "Ga", "Ga", "Ga", "Ga", "Ga", "Ga", "Ga", "Ga", "Ga", "Ga", "Ga", "Cu", "Cu", "Cu", "Cu", "Cu", "Cu", "Cu", "Cu", "Cu", "Cu", "Ga", "Ga", "Ga", "Ga", "Ga", "Ga", "Ga", "Ga", "Ga", "Ga", "Ga", "Ga", "Ga", "Ga", "Ga", "Ga", "Ga", "Ga", "Ga", "Ga", "Cu", "Cu", "Cu", "Cu", "Cu", "Cu", "Cu", "Cu", "Cu", "Cu"], "cartesian_positions_angstrom": [[-0.005, 3.863, -13.859], [0.37, 6.626, -13.853], [-0.38, 1.112, -13.852], [0.726, 9.243, -13.867], [-4.576, 10.06, -13.864], [-5.061, 7.366, -13.745], [-2.656, 4.218, -13.75], [-1.928, 9.649, -13.808], [-2.298, 7.041, -13.671], [-5.416, 4.544, -13.681], [-3.794, 7.648, -11.619], [-3.936, 3.905, -11.63], [0.686, 7.712, -11.541], [3.164, 7.697, -11.538], [0.002, 3.854, -11.458], [-3.863, 1.941, -10.292], [-3.839, 9.616, -10.288], [0.014, 5.81, -10.201], [-0.01, 1.896, -10.205], [-3.854, 5.774, -10.193], [-1.925, 9.632, -8.897], [1.963, 5.727, -8.85], [-1.958, 1.981, -8.854], [-5.782, 5.769, -8.827], [-1.924, 5.789, -8.827], [1.927, 7.708, -7.536], [-5.788, 3.832, -7.498], [-1.918, 7.725, -7.499], [-5.777, 7.689, -7.47], [-1.929, 3.869, -7.47], [0.015, 7.708, -6.137], [-3.863, 3.855, -6.122], [-3.842, 7.708, -6.122], [-0.013, 0.001, -6.137], [0.002, 3.854, -6.115], [-3.854, 1.927, -4.769], [-3.854, 5.781, -4.769], [-3.854, 9.634, -4.769], [0.0, 1.927, -4.769], [0.0, 5.781, -4.769], [1.927, 5.781, -3.406], [-1.927, 1.927, -3.406], [-1.927, 5.781, -3.406], [-1.927, 9.634, -3.406], [-5.781, 5.781, -3.406], [1.927, 7.708, -2.044], [-1.927, 3.854, -2.044], [-1.927, 7.708, -2.044], [-5.781, 3.854, -2.044], [1.927, 3.854, -2.044], [-3.854, 7.708, -0.681], [0.0, 0.0, -0.681], [0.0, 3.854, -0.681], [0.0, 7.708, -0.681], [-3.854, 3.854, -0.681], [-3.854, 9.634, 0.681], [0.0, 1.927, 0.681], [0.0, 5.781, 0.681], [0.0, 9.634, 0.681], [-3.854, 5.781, 0.681], [-1.927, 5.781, 2.044], [-1.927, 9.634, 2.044], [-5.781, 5.781, 2.044], [1.927, 5.781, 2.044], [-1.927, 1.927, 2.044], [-1.927, 7.708, 3.406], [-5.781, 3.854, 3.406], [1.927, 3.854, 3.406], [1.927, 7.708, 3.406], [-1.927, 3.854, 3.406], [0.0, 3.854, 4.769], [0.0, 7.708, 4.769], [-3.854, 3.854, 4.769], [-3.854, 7.708, 4.769], [-3.854, 11.561, 4.769], [-0.044, 5.782, 6.14], [-0.003, 9.634, 6.128], [-3.85, 5.779, 6.154], [-3.852, 9.632, 6.128], [0.037, 1.924, 6.14], [1.9, 5.779, 7.436], [-1.905, 1.939, 7.443], [-1.927, 9.634, 7.488], [-5.754, 5.746, 7.536], [-1.951, 5.809, 7.552], [1.926, 7.71, 8.791], [-5.746, 7.735, 8.847], [-1.97, 3.824, 8.875], [-5.757, 3.792, 8.936], [-1.938, 7.769, 8.949], [0.006, 3.827, 10.107], [-3.911, 11.4, 10.205], [0.072, 7.896, 10.24], [-3.88, 8.056, 10.355], [-3.848, 3.479, 10.402], [-4.476, 9.945, 12.308], [-0.276, 1.174, 12.312], [0.411, 6.524, 12.324], [-3.068, 1.588, 12.342], [-1.845, 9.609, 12.464], [-2.258, 6.935, 12.471], [-5.288, 4.588, 12.48], [0.069, 3.856, 12.489], [-4.883, 7.218, 12.515], [-2.664, 4.318, 12.525], [2.008, 7.687, 14.032], [1.635, 5.043, 14.076], [-1.471, 2.643, 14.087], [-6.525, 6.149, 14.156], [-6.9, 3.457, 14.156], [-0.657, 8.075, 14.185], [-1.029, 5.399, 14.193], [-3.421, 8.484, 14.239], [-4.142, 3.045, 14.247], [-3.784, 5.769, 14.293], [-4.572, 10.026, 15.871], [-4.982, 7.328, 15.874], [-5.359, 4.604, 15.863], [-1.857, 9.62, 15.854], [0.507, 6.544, 15.856], [0.076, 3.836, 15.863], [-0.343, 1.13, 15.843], [-2.213, 6.928, 15.868], [-2.586, 4.203, 15.867], [-2.975, 1.504, 15.872], [-4.521, 10.023, 18.373], [-4.932, 7.289, 18.377], [-5.32, 4.591, 18.367], [-1.812, 9.65, 18.347], [0.469, 6.541, 18.366], [0.062, 3.812, 18.376], [-0.296, 1.142, 18.358], [-2.232, 6.915, 18.355], [-2.647, 4.188, 18.367], [-2.987, 1.543, 18.372], [1.625, 4.996, 19.999], [-6.481, 6.14, 20.079], [-6.812, 3.443, 20.122], [-3.335, 8.479, 19.975], [-1.124, 5.367, 19.983], [-1.503, 2.693, 20.129], [2.024, 7.704, 20.059], [-3.789, 5.732, 20.027], [-4.162, 3.066, 20.165], [-0.675, 8.111, 20.012]]}, "structure_relaxed_in_r2scan": {"lattice_angstrom": [[3.854, 7.707, 0.0], [-7.707, 3.854, 0.0], [-0.292, -2.766, 35.703]], "species": ["Ga", "Ga", "Ga", "Ga", "Ga", "Ga", "Ga", "Ga", "Ga", "Ga", "Ga", "Ga", "Ga", "Ga", "Ga", "P", "P", "P", "P", "P", "Ga", "Ga", "Ga", "Ga", "Ga", "P", "P", "P", "P", "P", "Ga", "Ga", "Ga", "Ga", "Ga", "P", "P", "P", "P", "P", "Ga", "Ga", "Ga", "Ga", "Ga", "P", "P", "P", "P", "P", "Ga", "Ga", "Ga", "Ga", "Ga", "P", "P", "P", "P", "P", "Ga", "Ga", "Ga", "Ga", "Ga", "P", "P", "P", "P", "P", "Ga", "Ga", "Ga", "Ga", "Ga", "P", "P", "P", "P", "P", "Ga", "Ga", "Ga", "Ga", "Ga", "P", "P", "P", "P", "P", "Ga", "Ga", "Ga", "Ga", "Ga", "Ga", "Ga", "Ga", "Ga", "Ga", "Ga", "Ga", "Ga", "Ga", "Ga", "Cu", "Cu", "Cu", "Cu", "Cu", "Cu", "Cu", "Cu", "Cu", "Cu", "Ga", "Ga", "Ga", "Ga", "Ga", "Ga", "Ga", "Ga", "Ga", "Ga", "Ga", "Ga", "Ga", "Ga", "Ga", "Ga", "Ga", "Ga", "Ga", "Ga", "Cu", "Cu", "Cu", "Cu", "Cu", "Cu", "Cu", "Cu", "Cu", "Cu"], "cartesian_positions_angstrom": [[-0.03, 3.89, -13.9], [0.373, 6.67, -13.866], [-0.393, 1.121, -13.876], [0.744, 9.284, -13.936], [-4.582, 10.064, -13.889], [-5.099, 7.391, -13.74], [-2.658, 4.221, -13.786], [-1.93, 9.68, -13.861], [-2.278, 7.058, -13.649], [-5.456, 4.585, -13.675], [-3.786, 7.633, -11.598], [-3.956, 3.905, -11.628], [0.674, 7.685, -11.496], [3.167, 7.71, -11.496], [0.029, 3.852, -11.471], [-3.864, 1.941, -10.294], [-3.841, 9.609, -10.283], [0.018, 5.794, -10.185], [-0.003, 1.902, -10.198], [-3.856, 5.764, -10.173], [-1.923, 9.63, -8.906], [1.967, 5.718, -8.847], [-1.959, 1.985, -8.861], [-5.784, 5.765, -8.823], [-1.922, 5.782, -8.828], [1.929, 7.708, -7.536], [-5.785, 3.827, -7.496], [-1.92, 7.724, -7.5], [-5.775, 7.683, -7.458], [-1.929, 3.869, -7.461], [0.014, 7.706, -6.147], [-3.865, 3.854, -6.126], [-3.839, 7.706, -6.126], [-0.013, 0.0, -6.146], [0.001, 3.853, -6.118], [-3.854, 1.927, -4.769], [-3.854, 5.781, -4.769], [-3.854, 9.634, -4.769], [0.0, 1.927, -4.769], [0.0, 5.781, -4.769], [1.927, 5.781, -3.406], [-1.927, 1.927, -3.406], [-1.927, 5.781, -3.406], [-1.927, 9.634, -3.406], [-5.781, 5.781, -3.406], [1.927, 7.708, -2.044], [-1.927, 3.854, -2.044], [-1.927, 7.708, -2.044], [-5.781, 3.854, -2.044], [1.927, 3.854, -2.044], [-3.854, 7.708, -0.681], [0.0, 0.0, -0.681], [0.0, 3.854, -0.681], [0.0, 7.708, -0.681], [-3.854, 3.854, -0.681], [-3.854, 9.634, 0.681], [0.0, 1.927, 0.681], [0.0, 5.781, 0.681], [0.0, 9.634, 0.681], [-3.854, 5.781, 0.681], [-1.927, 5.781, 2.044], [-1.927, 9.634, 2.044], [-5.781, 5.781, 2.044], [1.927, 5.781, 2.044], [-1.927, 1.927, 2.044], [-1.927, 7.708, 3.406], [-5.781, 3.854, 3.406], [1.927, 3.854, 3.406], [1.927, 7.708, 3.406], [-1.927, 3.854, 3.406], [0.0, 3.854, 4.769], [0.0, 7.708, 4.769], [-3.854, 3.854, 4.769], [-3.854, 7.708, 4.769], [-3.854, 11.561, 4.769], [-0.045, 5.786, 6.131], [-0.004, 9.636, 6.119], [-3.854, 5.782, 6.142], [-3.857, 9.634, 6.117], [0.028, 1.926, 6.132], [1.9, 5.786, 7.428], [-1.915, 1.942, 7.441], [-1.932, 9.633, 7.476], [-5.761, 5.751, 7.517], [-1.956, 5.815, 7.534], [1.916, 7.716, 8.771], [-5.756, 7.735, 8.815], [-1.982, 3.839, 8.852], [-5.769, 3.802, 8.901], [-1.948, 7.767, 8.924], [-0.001, 3.841, 10.094], [-3.913, 11.474, 10.178], [0.053, 7.775, 10.215], [-3.897, 7.977, 10.313], [-3.859, 3.63, 10.362], [-4.467, 9.93, 12.257], [-0.302, 1.172, 12.337], [0.447, 6.508, 12.332], [-3.076, 1.599, 12.3], [-1.845, 9.598, 12.523], [-2.232, 6.923, 12.461], [-5.302, 4.594, 12.48], [0.059, 3.836, 12.492], [-4.889, 7.209, 12.501], [-2.652, 4.299, 12.55], [2.014, 7.676, 14.05], [1.631, 5.01, 14.108], [-1.464, 2.655, 14.142], [-6.538, 6.146, 14.198], [-6.921, 3.45, 14.184], [-0.62, 8.062, 14.218], [-1.008, 5.406, 14.226], [-3.44, 8.47, 14.256], [-4.138, 3.044, 14.255], [-3.789, 5.774, 14.288], [-4.578, 9.997, 15.881], [-4.984, 7.301, 15.9], [-5.358, 4.595, 15.878], [-1.851, 9.611, 15.853], [0.52, 6.55, 15.885], [0.078, 3.848, 15.897], [-0.348, 1.118, 15.875], [-2.206, 6.927, 15.88], [-2.591, 4.225, 15.885], [-2.966, 1.516, 15.891], [-4.524, 10.026, 18.38], [-4.922, 7.271, 18.409], [-5.307, 4.589, 18.391], [-1.826, 9.651, 18.375], [0.455, 6.554, 18.397], [0.073, 3.804, 18.399], [-0.288, 1.149, 18.361], [-2.238, 6.901, 18.392], [-2.646, 4.172, 18.394], [-3.008, 1.555, 18.39], [1.632, 4.982, 20.025], [-6.493, 6.126, 20.105], [-6.823, 3.454, 20.126], [-3.34, 8.48, 19.996], [-1.125, 5.346, 20.018], [-1.496, 2.683, 20.15], [2.043, 7.708, 20.045], [-3.795, 5.692, 20.066], [-4.166, 3.057, 20.23], [-0.681, 8.12, 20.04]]}}, {"contact_face": "(100)", "contact_strains_percent": [-3.2, -5.1], "area_angstrom2": 59.4, "formula": "Cu16Ga74P32", "electron_barrier_eV": 1.25, "hole_barrier_eV": 0.99, "interface_energy_J_per_m2": 0.83, "k_mesh": [4, 4, 1], "largest_force_eV_per_angstrom": 0.075, "relaxation_settled": true, "thickest_mixed_layer_angstrom": 0.0, "contact_atoms": 54, "contact_atoms_over_3.6_angstrom_from_the_semiconductors": 37, "structure_from_the_learned_potential": {"lattice_angstrom": [[7.707, 0.0, 0.0], [0.0, 7.707, 0.0], [2.122, -1.96, 37.574]], "species": ["Ga", "Ga", "Ga", "Ga", "Ga", "Ga", "Ga", "Ga", "Cu", "Cu", "Cu", "Ga", "Ga", "Ga", "Ga", "Cu", "Ga", "Ga", "Ga", "Ga", "Ga", "Ga", "Ga", "P", "P", "P", "P", "Ga", "Ga", "Ga", "Ga", "P", "P", "P", "P", "Ga", "Ga", "Ga", "Ga", "P", "P", "P", "P", "Ga", "Ga", "Ga", "Ga", "P", "P", "P", "P", "Ga", "Ga", "Ga", "Ga", "P", "P", "P", "P", "Ga", "Ga", "Ga", "Ga", "P", "P", "P", "P", "Ga", "Ga", "Ga", "Ga", "P", "P", "P", "P", "Ga", "Ga", "Ga", "Ga", "P", "P", "P", "P", "Ga", "Ga", "Ga", "Ga", "Ga", "Ga", "Ga", "Ga", "Ga", "Ga", "Ga", "Cu", "Cu", "Cu", "Cu", "Ga", "Ga", "Ga", "Ga", "Ga", "Ga", "Ga", "Ga", "Cu", "Cu", "Cu", "Cu", "Ga", "Ga", "Ga", "Ga", "Ga", "Ga", "Ga", "Ga", "Cu", "Cu", "Cu", "Cu"], "cartesian_positions_angstrom": [[0.093, 6.144, -16.657], [7.522, 1.784, -16.593], [2.031, 4.09, -16.639], [3.948, 2.12, -16.502], [3.742, 5.786, -16.428], [5.616, 3.862, -16.488], [1.979, 7.651, -15.977], [5.673, 0.222, -16.022], [7.695, 3.973, -15.149], [1.865, 2.215, -15.059], [5.801, 5.736, -14.844], [0.44, 6.14, -13.939], [3.974, 1.908, -13.838], [3.473, 5.982, -13.835], [7.535, 1.798, -13.767], [1.937, 0.301, -13.407], [5.802, 3.758, -13.296], [1.87, 3.946, -13.275], [5.757, 7.647, -13.211], [3.576, 0.038, -11.632], [3.834, 3.858, -11.62], [0.298, 0.008, -11.599], [0.011, 3.811, -11.556], [3.838, 5.806, -10.252], [0.013, 5.777, -10.23], [3.847, 1.932, -10.219], [0.017, 1.897, -10.174], [5.778, 5.81, -8.875], [5.779, 1.909, -8.846], [1.929, 5.764, -8.842], [1.939, 1.932, -8.815], [5.78, 3.865, -7.521], [1.934, 7.697, -7.488], [5.774, 7.704, -7.483], [1.931, 3.854, -7.475], [3.865, 3.857, -6.126], [3.851, -0.002, -6.118], [-0.007, 3.856, -6.128], [0.005, -0.001, -6.124], [3.854, 5.781, -4.769], [3.854, 1.927, -4.769], [0.0, 5.781, -4.769], [0.0, 1.927, -4.769], [5.781, 1.927, -3.406], [5.781, 5.781, -3.406], [1.927, 1.927, -3.406], [1.927, 5.781, -3.406], [5.781, 3.854, -2.044], [5.781, 0.0, -2.044], [1.927, 3.854, -2.044], [1.927, 0.0, -2.044], [0.0, 0.0, -0.681], [0.0, 3.854, -0.681], [3.854, 0.0, -0.681], [3.854, 3.854, -0.681], [0.0, 1.927, 0.681], [0.0, 5.781, 0.681], [3.854, 1.927, 0.681], [3.854, 5.781, 0.681], [1.927, 5.781, 2.044], [1.927, 1.927, 2.044], [5.781, 5.781, 2.044], [5.781, 1.927, 2.044], [1.927, 0.0, 3.406], [1.927, 3.854, 3.406], [5.781, 0.0, 3.406], [5.781, 3.854, 3.406], [3.854, 3.854, 4.769], [3.854, 0.0, 4.769], [7.708, 3.854, 4.769], [7.708, 0.0, 4.769], [3.855, 5.767, 6.139], [3.839, 1.938, 6.14], [7.712, 5.762, 6.132], [7.707, 1.944, 6.136], [5.775, 1.981, 7.478], [5.789, 5.738, 7.486], [1.927, 5.746, 7.496], [1.917, 1.948, 7.508], [5.819, 0.012, 8.748], [1.933, 7.692, 8.822], [1.913, 3.852, 8.942], [5.749, 3.854, 8.952], [3.915, 7.694, 10.086], [7.691, 7.688, 10.176], [7.692, 3.859, 10.32], [3.811, 3.898, 10.382], [3.96, 1.75, 11.85], [3.86, 5.977, 11.879], [0.367, 1.812, 11.904], [7.555, 5.798, 11.932], [5.954, 0.206, 12.41], [6.23, 3.385, 12.697], [1.779, 7.198, 12.743], [3.806, 3.838, 13.065], [2.17, 1.83, 13.568], [5.678, 5.714, 13.618], [3.924, 7.676, 13.894], [0.198, 5.764, 14.75], [0.001, 2.007, 14.758], [1.962, 3.94, 14.849], [3.996, 2.073, 15.239], [6.112, 0.164, 15.177], [5.78, 3.689, 15.276], [3.758, 5.576, 15.27], [1.77, 7.613, 15.416], [4.025, -0.018, 16.605], [1.932, 2.043, 16.652], [5.989, 5.791, 16.481], [0.143, 3.902, 16.594], [6.049, 0.111, 18.092], [4.084, 2.063, 18.083], [0.22, 5.956, 18.07], [2.138, 4.072, 18.092], [-0.023, 1.914, 18.208], [5.819, 3.802, 18.172], [1.976, 7.631, 18.16], [3.958, 5.666, 18.119], [4.038, -0.07, 19.664], [2.057, 1.996, 19.613], [5.934, 5.829, 19.698], [0.124, 4.038, 19.692]]}, "structure_relaxed_in_r2scan": {"lattice_angstrom": [[7.707, 0.0, 0.0], [0.0, 7.707, 0.0], [2.148, -1.952, 37.566]], "species": ["Ga", "Ga", "Ga", "Ga", "Ga", "Ga", "Ga", "Ga", "Cu", "Cu", "Cu", "Ga", "Ga", "Ga", "Ga", "Cu", "Ga", "Ga", "Ga", "Ga", "Ga", "Ga", "Ga", "P", "P", "P", "P", "Ga", "Ga", "Ga", "Ga", "P", "P", "P", "P", "Ga", "Ga", "Ga", "Ga", "P", "P", "P", "P", "Ga", "Ga", "Ga", "Ga", "P", "P", "P", "P", "Ga", "Ga", "Ga", "Ga", "P", "P", "P", "P", "Ga", "Ga", "Ga", "Ga", "P", "P", "P", "P", "Ga", "Ga", "Ga", "Ga", "P", "P", "P", "P", "Ga", "Ga", "Ga", "Ga", "P", "P", "P", "P", "Ga", "Ga", "Ga", "Ga", "Ga", "Ga", "Ga", "Ga", "Ga", "Ga", "Ga", "Cu", "Cu", "Cu", "Cu", "Ga", "Ga", "Ga", "Ga", "Ga", "Ga", "Ga", "Ga", "Cu", "Cu", "Cu", "Cu", "Ga", "Ga", "Ga", "Ga", "Ga", "Ga", "Ga", "Ga", "Cu", "Cu", "Cu", "Cu"], "cartesian_positions_angstrom": [[0.107, 6.105, -16.668], [7.501, 1.815, -16.58], [2.003, 4.08, -16.62], [3.917, 2.122, -16.513], [3.739, 5.764, -16.417], [5.618, 3.841, -16.493], [1.952, 7.652, -15.96], [5.677, 0.211, -16.025], [7.674, 3.971, -15.126], [1.858, 2.2, -15.035], [5.782, 5.729, -14.819], [0.438, 6.146, -13.967], [3.97, 1.905, -13.856], [3.448, 5.956, -13.848], [7.527, 1.773, -13.776], [1.96, 0.265, -13.411], [5.787, 3.738, -13.332], [1.854, 3.946, -13.296], [5.77, 7.678, -13.278], [3.672, 0.055, -11.665], [3.834, 3.86, -11.637], [0.302, 0.017, -11.625], [-0.01, 3.814, -11.569], [3.848, 5.816, -10.277], [0.002, 5.79, -10.253], [3.849, 1.939, -10.225], [0.016, 1.9, -10.186], [5.775, 5.811, -8.89], [5.779, 1.913, -8.858], [1.93, 5.772, -8.873], [1.938, 1.935, -8.833], [5.781, 3.867, -7.523], [1.934, 7.699, -7.495], [5.775, 7.707, -7.486], [1.933, 3.862, -7.486], [3.866, 3.857, -6.136], [3.851, -0.004, -6.127], [-0.007, 3.858, -6.139], [0.003, -0.002, -6.134], [3.854, 5.781, -4.769], [3.854, 1.927, -4.769], [0.0, 5.781, -4.769], [0.0, 1.927, -4.769], [5.781, 1.927, -3.406], [5.781, 5.781, -3.406], [1.927, 1.927, -3.406], [1.927, 5.781, -3.406], [5.781, 3.854, -2.044], [5.781, 0.0, -2.044], [1.927, 3.854, -2.044], [1.927, 0.0, -2.044], [0.0, 0.0, -0.681], [0.0, 3.854, -0.681], [3.854, 0.0, -0.681], [3.854, 3.854, -0.681], [0.0, 1.927, 0.681], [0.0, 5.781, 0.681], [3.854, 1.927, 0.681], [3.854, 5.781, 0.681], [1.927, 5.781, 2.044], [1.927, 1.927, 2.044], [5.781, 5.781, 2.044], [5.781, 1.927, 2.044], [1.927, 0.0, 3.406], [1.927, 3.854, 3.406], [5.781, 0.0, 3.406], [5.781, 3.854, 3.406], [3.854, 3.854, 4.769], [3.854, 0.0, 4.769], [7.708, 3.854, 4.769], [7.708, 0.0, 4.769], [3.848, 5.768, 6.14], [3.831, 1.936, 6.142], [7.706, 5.764, 6.136], [7.695, 1.942, 6.134], [5.764, 1.965, 7.497], [5.779, 5.73, 7.502], [1.92, 5.741, 7.511], [1.899, 1.944, 7.52], [5.781, -0.005, 8.777], [1.9, 7.692, 8.836], [1.903, 3.843, 8.955], [5.739, 3.844, 8.96], [3.863, 7.735, 10.124], [7.668, 7.657, 10.197], [7.68, 3.842, 10.341], [3.801, 3.916, 10.398], [4.071, 1.75, 11.91], [3.856, 5.984, 11.904], [0.385, 1.795, 11.915], [7.568, 5.769, 11.958], [6.066, 0.241, 12.484], [6.225, 3.373, 12.667], [1.778, 7.234, 12.706], [3.815, 3.857, 13.046], [2.206, 1.831, 13.547], [5.679, 5.727, 13.59], [3.95, 7.683, 13.886], [0.206, 5.775, 14.713], [0.012, 2.024, 14.706], [1.974, 3.94, 14.803], [4.0, 2.073, 15.248], [6.144, 0.163, 15.232], [5.776, 3.692, 15.245], [3.777, 5.57, 15.28], [1.808, 7.626, 15.39], [4.031, -0.012, 16.58], [1.922, 2.049, 16.629], [6.038, 5.768, 16.441], [0.148, 3.902, 16.54], [6.044, 0.084, 18.086], [4.088, 2.063, 18.092], [0.215, 5.912, 18.104], [2.134, 4.066, 18.06], [-0.018, 1.933, 18.175], [5.855, 3.822, 18.189], [1.962, 7.635, 18.142], [3.991, 5.676, 18.105], [4.027, -0.09, 19.682], [2.066, 1.998, 19.601], [5.935, 5.828, 19.733], [0.147, 4.044, 19.749]]}}], "notes_on_the_results": {"notes": ["the search could add or remove atoms at the chemical potentials given, as if from a reservoir, and the interface energy includes what that gained; had the two crystals been their only source, with pure elements left over, the same cells would give 0.90 J/m², or less if those elements reacted in turn"]}, "run_times": ["structure search with the learned potential PET-MAD, 4 runs (122 to 149 atoms): 685 to 1,548 s each on 16 vCPUs (AMD EPYC).", "r²SCAN relaxation in our DFT code, 4 runs (122 to 149 atoms): 113 to 342 s each on 16 vCPUs (Intel Xeon).", "r²SCAN single point in our DFT code (149 atoms): 1,696 s on 16 vCPUs (Intel Xeon).", "r²SCAN single point in our DFT code, 3 runs (122 to 145 atoms): 196 to 365 s each on 16 vCPUs (Intel Xeon)."]}